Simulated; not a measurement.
{"formula": "C8H10CdCl2N4", "space_group": "Pc", "property": "surface energy and band edges", "of": {"face": "(0 1 0)", "termination": "half a plane of Cl, with half a plane of Cd at 1.24 Å, 2 H at 1.81 Å, 2 H at 2.00 Å, 2 H at 2.18 Å, half a plane of Cl at 2.50 Å and 2 C at 2.61 Å beneath it as cut"}, "method": {"name": "r²SCAN+rVV10 on a slab", "program": "dft"}, "notes": ["The cut isn't flat, but goes round some atoms.", "The cut breaks 2.1 Cd–N (2.24 Å) bonds per nm², for the two new faces together.", "The slab is bare and stoichiometric. A learned potential (PET-OMat) chose its cut and starting positions, from which r²SCAN+rVV10 relaxed it.", "The remaining notes are on the crystal's structure and ground state.", "The gap in r²SCAN+rVV10 is typically 20 to 30% too narrow, by our tests."], "caution": "Some of these results are doubtful; see the notes after them.", "values": {"surface_energy_J_per_m2": null, "ionisation_energy_eV": null, "electron_affinity_eV": null}, "structure": {"cell": {"a": 8.239, "b": 5.765, "c": 12.802, "beta": 112.96}, "sites": [["Cd", "2a", -0.0042, 0.0035, -0.0039], ["C", "2a", 0.0728, 0.4614, 0.8681], ["C", "2a", 0.1992, 0.2331, 0.2818], ["C", "2a", 0.3087, 0.2602, 0.9583], ["C", "2a", 0.3587, 0.4459, 0.9116], ["C", "2a", 0.6065, 0.4206, 0.2337], ["C", "2a", 0.6656, 0.2342, 0.3043], ["C", "2a", 0.7518, 0.2495, 0.6778], ["C", "2a", 0.8937, 0.4478, 0.3264], ["N", "2a", 0.1307, 0.2703, 0.9305], ["N", "2a", 0.2091, 0.4295, 0.355], ["N", "2a", 0.7511, 0.4465, 0.7485], ["N", "2a", 0.8444, 0.252, 0.3614], ["H", "2a", 0.0672, 0.1601, 0.2513], ["H", "2a", 0.2259, 0.2931, 0.2093], ["H", "2a", 0.2946, 0.1013, 0.328], ["H", "2a", 0.3886, 0.1229, 0.0105], ["H", "2a", 0.4849, 0.4952, 0.9118], ["H", "2a", 0.4774, 0.4722, 0.175], ["H", "2a", 0.5932, 0.0895, 0.3181], ["H", "2a", 0.6275, 0.157, 0.6542], ["H", "2a", 0.7675, 0.3123, 0.6019], ["H", "2a", 0.8596, 0.1334, 0.7243], ["Cl", "2a", 0.239, 0.2146, 0.6327], ["Cl", "2a", 0.7688, 0.2193, 0.031]], "relaxed_in": "r²SCAN+rVV10", "starting_structure": "a measured one from the Crystallography Open Database", "slab": {"atoms": 150, "thickness_A": 17.3, "surface_cell": {"a": 8.24, "b": 12.23, "gamma": 74.6}}}, "ground_state": {"method": "r²SCAN+rVV10", "program": "dft", "energy_above_hull_meV_per_atom": 193, "magnetic_order": "none"}, "notes_on_the_results": {"notes": ["More than 3.5 Å below the face, neighbouring atoms move 0.8 Å against each other as the slab relaxes, so it may no longer be a piece of this crystal. So its figures are unreliable, and none is given as a value.", "The remaining notes are on the crystal's structure and ground state.", "The crystal's relaxation moved far from the starting structure.", "Its volume ends 6% smaller and its cell's c ends 16% shorter than in the measured structure from which it began. The calculation leaves out thermal and zero-point expansion."], "on_the_method": {"known_error": "None applies, since it gives no value."}}, "run_times": {"this_property": ["The learned potential PET-OMat, first guess at the structure, which DFT may not use (50 atoms): 18 s on 4 vCPUs (Intel Xeon).", "The learned potential PET-OMat, screening and relaxations of candidate slabs, 9 runs: from 11 s (at most 128 atoms) to 17 min (at most 200 atoms, 9 faces) on 16 vCPUs, summing to 60 min.", "r²SCAN+rVV10 single point, 21 runs: from 11 s (50 atoms, 30 k-points) to 8.7 min (200 atoms, 40 k-points, cell with vacuum) on 16 vCPUs, summing to 35 min.", "r²SCAN+rVV10 relaxation in a fixed cell, 2 runs (150 atoms, 4 k-points, cell with vacuum): 2.5 min (15 steps) and 3.6 min (21 steps) on 16 vCPUs (AMD EPYC).", "r²SCAN+rVV10 single point with band energies (50 atoms, 12 k-points, bands at 1 k-point): 8 s on 16 vCPUs (AMD EPYC).", "HSE06 single point with band energies (50 atoms, 12 k-points, bands at 2 k-points): 29 s on 16 vCPUs (AMD EPYC).", "Together these used 27 vCPU-hours.", "These runs were for 7 cuts of its faces together."]}}